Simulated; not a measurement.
{"formula": "Cu2F3", "space_group": "P-1", "property": "magnetic ground state among collinear orders", "method": {"name": "r²SCAN+U (U = 3 eV on Cu)", "program": "dft", "known_error": "It can choose the wrong order, or give one to a crystal that really has none, and on three antiferromagnets of divalent Cu in our tests, r²SCAN with a U made the strongest coupling 1.3 to 1.9 times the measured one. Its competing phases and elements may have used any of our builds. Put on one zero, their energies agreed within 0.13 meV per atom in nine of ten, but about one magnetic run in fifty ended in another state."}, "notes": ["The moments are spins alone, and a site's is that within a sphere whose radius is about 0.4 of its atom's shortest bond.", "A label such as Cu2 counts that element's sites, in the structure's order.", "In our tests on five chlorides and bromides, the gap in r²SCAN with a U was up to 1.5 eV too narrow. We have tested no fluoride, whose gap may be several eV too narrow.", "With a U, an order of the d orbitals can distort a crystal far more than it really does."], "caution": "Some of these results are doubtful; see the notes after them.", "values": {"magnetic_order": "ferromagnetic", "kind_of_order_is_decided_in_this_method": false, "net_moment_μB_per_formula_unit": 1.0, "magnetisation_T": 0.19, "site_moments_μB": {"Cu2": 0.76, "Cu1": 0.06, "F3": 0.08, "F1": 0.05, "F2": 0.05}, "list_of_orders": [{"order": "spins opposed in none of the Cu2–Cu2 pairs at 2.96 Å, all at 3.12 Å and all at 5.31 Å", "energy_meV_per_magnetic_atom": -0.5}, {"order": "spins opposed in none of the Cu2–Cu2 pairs at 2.96 Å, all at 3.12 Å and none at 5.31 Å", "energy_meV_per_magnetic_atom": -0.1}, {"order": "parallel spins", "energy_meV_per_magnetic_atom": 0}, {"order": "spins opposed in none of the Cu2–Cu2 pairs at 2.96 Å, none at 3.12 Å and all at 5.31 Å", "energy_meV_per_magnetic_atom": 0.1}, {"order": "spins opposed in all of the Cu2–Cu2 pairs at 2.96 Å, none at 3.12 Å and none at 5.31 Å", "energy_meV_per_magnetic_atom": 0.9}]}, "structure": {"cell": {"a": 5.23, "b": 5.231, "c": 5.704, "alpha": 63.46, "beta": 76.77, "gamma": 64.16}, "sites": [["Cu", "2i", 0.0053, 0.2664, 0.3953], ["Cu", "2i", 0.3356, 0.8263, 0.0094], ["F", "2i", 0.0237, 0.7286, 0.2411], ["F", "2i", 0.3279, 0.6364, 0.7973], ["F", "2i", 0.3607, 0.0332, 0.2065]], "relaxed_in": "r²SCAN+U (U = 3 eV on Cu)", "starting_structure": "a calculated one from the Alexandria database"}, "ground_state": {"method": "r²SCAN+U", "program": "dft", "energy_above_hull_meV_per_atom": 111}, "notes_on_the_results": {"notes": ["By their coarse meshes of k-points, the list's energies can be several meV off.", "The crystal's relaxation began in space group R-3c with 10 atoms in the primitive cell, and didn't keep that symmetry.", "The lowest calculated mixture of competing phases rests on the fitted energy of Cu, with which that metal's compounds are usually off by 0.1 eV for each of its atoms, and seldom by over 0.3. Alloys and other metal-rich compounds of Cu are left out in r²SCAN+U, and one of them might lower the mixture.", "The magnetic order is undecided, since the lowest states are too close to rank with confidence. One of them has opposed spins and no net moment, and the values are for another.", "This is the lowest state found from 33 collinear starts. The list's distances and energies, per magnetic atom, are from rougher runs with fewer k-points, on one structure close to the final one. The differences below zero are too small for those runs to tell, and the lowest had no final run. In the rougher runs, an opposed order at +0.9 meV per magnetic atom has a gap in r²SCAN+U that is 0.19 eV wider than parallel spins'. The list leaves out further states, from +0.9 up. The atoms that count as magnetic here are half of the Cu.", "The electrons with a U may settle in several states, and this is the lowest that a search found in this cell. The orbitals with a U have less symmetry than the starting structure, and the atoms were free to follow. A run that starts from free atoms' orbitals, with high parallel spins, ends instead in a metal. That lies 33 meV per atom above the lowest state that a search of the orbitals finds, with both on a starting guess that a learned potential had relaxed and DFT hadn't."]}}